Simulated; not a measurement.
{"formula": "Mn2FeIr", "space_group": "I-4m2", "property": "relaxed structure and formation energy", "method": {"name": "r²SCAN", "program": "dft", "known_error": "On magnetic metals in our tests, it missed measured formation enthalpies by 0.08 eV per atom and volumes by 2% on average. Its competing phases and elements may have used any of our builds. Put on one zero, their energies agreed within 0.13 meV per atom in nine of ten, but about one magnetic run in fifty ended in another state."}, "notes": ["A learned potential took the relaxation's first steps, and DFT finished it. No distortion of lower symmetry was looked for, except any that an order of spins or orbitals brings, so the crystal may be unstable against one.", "The values with spin–orbit coupling rest on a further run, with no atom moved and the spins started along c. All the others leave it out.", "In our tests the cohesive energies of 22 transition metals missed by 0.4 eV per atom on average, and a compound carries its elements' errors in proportion.", "The states at the Fermi level are averaged over about 0.1 eV.", "A label such as Mn1 counts that element's sites, in the structure's order.", "The formation energy is relative to antiferromagnetic δ-Mn (lower in r²SCAN than its usual form), ferromagnetic bcc Fe and fcc Ir.", "Our list of phases has no other structure of this formula, so none was compared.", "r²SCAN puts the magnetic metals Cr, Fe and Co too low in energy beside many of their compounds, so one that has been made can seem unstable, most of all where that element is among its competing phases. In our tests, the formation energies of CoSb, Co₂P, Zr₂Co, HfCo₂, FeGe, FeSi and Cr₃Si lay about 0.1 to 0.2 eV per atom above measured ones, but those of Pt's alloys with Cr or Fe (CrPt₃, FePt, FePt₃ and Fe₃Pt) lay about as far below.", "r²SCAN can give a metal moments that are too large, or that the real one lacks, and can choose the wrong order.", "r²SCAN's large moments on Mn made several metals' volumes over 5% too large in our tests."], "values": {"formation_energy_eV_per_atom": -0.254, "energy_above_hull_meV_per_atom": 61, "cohesive_energy_eV_per_atom": 4.82, "band_gap_eV": 0.0, "states_at_fermi_level_per_eV_per_atom": 0.41, "unenhanced_sommerfeld_coefficient_mJ_per_K2_per_mol_of_atoms": 0.96, "density_g_per_cm3": 11.03, "volume_Å3_per_atom": 13.47, "magnetic_order": "ferrimagnetic", "kind_of_order_is_decided_in_this_method": true, "net_moment_μB_per_formula_unit": 3.2, "formation_energy_with_spin_orbit_eV_per_atom": -0.251, "band_gap_with_spin_orbit_eV": 0.0, "states_at_fermi_level_with_spin_orbit_per_eV_per_atom": 0.42, "dimensions_of_bonding": 3, "is_polar": false, "nearest_neighbours_Å": {"Mn–Fe": 2.66, "Mn–Ir": 2.66, "Mn–Mn": 2.66}, "neighbours": {"Mn1": "4 Mn at 2.66 Å, 4 Ir at 2.66 Å and 4 Fe at 2.70 Å [cuboctahedron]", "Mn2": "4 Mn at 2.66 Å, 4 Fe at 2.66 Å and 4 Ir at 2.70 Å [cuboctahedron]", "Fe": "8 Mn (4 at 2.66 and 4 at 2.70 Å) and 4 Ir at 2.66 Å [cuboctahedron]", "Ir": "8 Mn (4 at 2.66 and 4 at 2.70 Å) and 4 Fe at 2.66 Å [cuboctahedron]"}, "shortest_distances_of_other_pairs_Å": {"Fe–Fe": 3.82, "Ir–Ir": 3.82}, "lowest_mixture_of_other_formulas": [{"formula": "Mn2Ir", "space_group": "Cmmm", "share_of_atoms": 0.75, "formation_energy_eV_per_atom": -0.42, "structure_is_from": "our own calculations"}, {"formula": "Fe", "share_of_atoms": 0.25}], "energy_above_that_mixture_meV_per_atom": 61}, "structure": {"cell": {"a": 3.821, "c": 7.379}, "sites": [["Mn", "2a", 0, 0, 0], ["Mn", "2c", 0, 0.5, 0.25], ["Fe", "2b", 0, 0, 0.5], ["Ir", "2d", 0, 0.5, 0.75]], "relaxed_in": "r²SCAN", "before_relaxation": {"source": "a calculated one from the Alexandria database", "space_group": "I-4m2", "cell": {"a": 3.644, "c": 7.404}, "sites": [["Mn", "2a", 0, 0, 0], ["Mn", "2c", 0, 0.5, 0.25], ["Fe", "2b", 0, 0, 0.5], ["Ir", "2d", 0, 0.5, 0.75]]}}, "notes_on_the_results": {"notes": ["The hull is built from a list of measured and predicted phases of these elements, in the same method. Most of those were relaxed by a learned potential and then loosely by DFT, which in a few left the potential's cell as it was. Where a further search of such a phase's structure and magnetic order ended lower and lowers the hull, that result counts."]}, "run_times": {"relaxation_and_ground_state": ["The learned potential PET-OMat, first guess at the structure, which DFT may not use (4 atoms): 10 s on 4 vCPUs (AMD EPYC).", "r²SCAN single point, 22 runs (spin-polarised): from 4 s (4 atoms, 9×9×9 k-mesh, light settings) to 26 s (8 atoms, 512 k-points, light settings) on 4 vCPUs (AMD EPYC), summing to 4.7 min.", "r²SCAN single point (8 atoms, 432 k-points, spin-polarised, light settings): 16 s on 16 vCPUs (AMD EPYC).", "r²SCAN relaxation, 6 runs (4 atoms, spin-polarised): from 24 s (9×9×9 k-mesh, 6 steps) to 50 s (800 k-points, 11 steps) on 4 vCPUs (AMD EPYC), summing to 3.3 min.", "r²SCAN relaxation, 5 runs (spin-polarised): from 11 s (4 atoms, 16×16×16 k-mesh, 5 steps) to 24 s (4 atoms, 3,888 k-points, 5 steps) on 16 vCPUs (AMD EPYC), summing to 79 s.", "r²SCAN single point with band energies (4 atoms, 3,888 k-points, bands at 336 k-points, spin-polarised): 17 s on 16 vCPUs (AMD EPYC).", "r²SCAN single point with density of states (4 atoms, 15×15×15 k-mesh, spin-polarised): 13 s on 16 vCPUs (AMD EPYC).", "r²SCAN+SOC single point with density of states (4 atoms, 15×15×15 k-mesh): 29 s on 16 vCPUs (AMD EPYC).", "Together these used 74 vCPU-minutes."]}}